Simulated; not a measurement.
{"film": "amorphous In–Ga–Sn oxide (In:Ga:Sn = 1:1:1)", "defect": "one H in an oxygen vacancy", "series": "Single H atoms in oxygen vacancies in amorphous In–Ga–Sn oxide (In:Ga:Sn = 1:1:1), from site to site", "method": "Plane-wave PAW DFT in our DFT code, at the one k-point (¼, ¼, ¼) and at the film's own fixed lattice. r²SCAN found the structures, with the middle of a smooth cutoff at 330 eV in the searches and then at 540 eV. HSE06, DD-PBE0 and HISS are single points at those structures, at 510 eV. DD-PBE0 has 1/ε∞ = 0.269 of exact exchange, by the film's calculated ε∞, and HISS is a double range-separated hybrid. An even number of electrons was relaxed without spin, and then tested for a lower magnetic state in r²SCAN, but in the hybrids only at saddles with a narrow gap. \"HSE06, relaxed\" is no single point, but has each structure converged again in HSE06. At each charge DFT relaxed starting structures about the site, and for a full shell that stayed there a learned potential proposed more. The lowest form at the site was taken, which needn't be the lowest in the cell. Where hops were searched, it then settled, step by step, into any lower minimum that it reaches with its electrons kept, either over less than 0.2 eV or, if that minimum is no hop away, by a way no higher than its lowest hop. Values are for the settled form unless they say otherwise. Only forms with the H on metal were searched, and a hydroxyl beside trapped electrons may lie lower, as one did by 1.1 eV in r²SCAN in a cell of amorphous SnO₂. Further electrons count as the defect's if a metal within 4.2 Å of the H has a good share of them, so their trap may be a new bond beside it. Some starts at −1 moved metals, an O or the H by 1 to 3 Å to make room for one, and how fast such a form arises is unknown. The learned potential followed up only the first round of those starts, and only where that gave a new or lower form. A formation energy has the Fermi level at the conduction edge, counts O from ½O₂ and H from ½H₂ at rest, and has Kumagai and Oba's correction for a charge's images. A level (q/q′) is the Fermi level at which those charges tie. Levels are counted from the same method's conduction edge in the perfect cell, with its atoms at rest, so a negative one is in the gap and a positive one in the band. That edge is at Γ, from a 2×2×2 mesh. Electrons that spread over more than a quarter of the atoms are the band's, and give no value. Atoms' shares and charges, lengths and harmonic wavenumbers are r²SCAN's. A free energy adds the ideal gas and three modes for each atom that comes or goes, and no other change in the film's vibrations or edges. To see whether the glass itself had relaxed, each full shell's form was undone, with any missing O put back in the best of up to 25 holes. A form one hop away wasn't, and may include such a gain. It's the end of one of the lowest few hops, and others may end lower. A metal counts as bonded to O and to H within 2.65 and 2.45 Å for In, 2.35 and 2.2 Å for Ga and 2.6 and 2.35 Å for Sn. A bond to O is broken or made if it passes that by 0.15 Å on both sides. Coordinates are in Å from the O, the vacant site, the H or the middle of two H.", "film's_making": "The film is modelled by 6 cubic and periodic cells of 152 atoms, with no surface and no hydrogen of their own. They're fully oxidised (In at +3, Ga at +3, Sn at +4), so no cation dopes them, and they have no carriers. A learned potential cooled each from a melt, at 30 K/ps from 1,900 to 700 K, at no pressure. Its cations began mixed at random, and cells so small can't show whether they would separate. r²SCAN relaxed the cells to zero pressure, though a cube keeps a shear stress, mostly of 1 to 2 GPa, and aged them: it put a vacancy (neutral, and +2) or a proton at each O, or a hydride beside each metal atom, relaxed, undid that and relaxed again, and kept forms that were over 0.04 eV lower with no O–O or metal–metal bond. A wider search can still find lower ones. A sputtered or ALD film isn't made so, and its structure may differ.", "known_errors": "A random sample of defects was repeated, across some tens of amorphous oxides of In or Sn with various other cations. At the same structures, 34 r²SCAN levels differed in VASP by 0.03 eV, and 70 formation energies by 0.05 (root mean squares; 2 and 4% of the gap). From each method's conduction edge, 136 levels lay on average 0.53 eV higher in r²SCAN than in the RPA with G₀W₀'s edge, and 0.38 higher in HSE06 (20 and 14% of G₀W₀'s gap). DD-PBE0's and HISS's differed from the RPA's by 2 and 4% of it (root mean squares), though their gaps are 19 and 23% wider. None of those was a one-electron level, or that of a hydroxyl's own search. The following tests are of the same methods in amorphous In–Ga–Zn oxides, and not in this film. At 34 sites r²SCAN's search was repeated with twice the effort and another seed. Of their 60 forms, 49 kept their energy within 0.05 eV. Seven came out lower, by up to 0.4 eV (about 30% of r²SCAN's gap), and four higher, by up to 0.75. Forms in five compositions were relaxed again in cells eight times as large, in r²SCAN at the lower cutoff and with no new search. Some bare vacancies then gave their electrons to the band, and fell by 0.4 to 1.5 eV (30% of r²SCAN's gap or more), so the small cell can hold forms that a film wouldn't. They were all three neutral ones whose filled level lay within 0.3 eV of the conduction edge, three of 13 from there to 0.7, and seven of nine at +1 within 0.6, but none of 13 deeper forms. With electrons kept at the defect, 39 levels moved by 0.05 eV (root mean square; 4% of that gap), and 81 formation energies by 0.06, but 20 others, in which more than five atoms move over 0.5 Å, by 0.18 (15%). Those tests were made before starts that rearrange the film were added at −1. With about twice the starts, that form's energy then stayed within 0.05 eV at 11 of 16 sites, fell at two, by up to 0.7 eV (about half of r²SCAN's gap), and rose at three, by up to 0.5. In cells eight times as large, 20 forms with two electrons trapped beside one H were relaxed again too. Five of the nine whose filled level lay over r²SCAN's conduction edge or within 0.3 eV of it gave them to the band, but none of 11 deeper ones. With their electrons kept, their levels moved by 0.05 eV (root mean square; 3% of r²SCAN's gap).", "lab_check": "Nothing that this method gives for defects in this film has been checked against measurements. Against six measured amorphous oxides with Sn or Mg, HSE06's gaps were on average 31% too narrow, and HISS's and DD-PBE0's 12 and 15% off (root mean squares). What follows is of the same method in oxides of In, Ga and Zn alone. We found no measured thermodynamic level or formation energy of this defect in an amorphous film, so those and their trends with composition are unchecked. In crystalline ZnO, r²SCAN makes H on an O site a shallow donor, as is observed. Five of hydrogen's harmonic wavenumbers in crystalline ZnO and In₂O₃ were 5.3% from measured ones in r²SCAN (root mean square, with the stretches' anharmonicity taken out), which just misses our bar of 5%. This defect's two were 8% low and 5% high. HSE06's gap of amorphous InGaZnO₄ is 21% under measured ones, and DD-PBE0's and HISS's are 8 to 9% over.", "cell": {"atoms": "In19 Ga19 Sn19 O95", "side_Å": 12.4, "film's_density_g/cm³": 6.24}, "site": "cell 4, site 117 (InGaSn), an O that was chosen at random, apart from its cell's others", "that_O_in_the_perfect_film": {"its_metals_(and_how_many_O_each_has)": "Ga at 1.84 Å (4 O), Sn at 2.07 Å (6 O), In at 2.11 Å (6 O)", "Bader_charge_e": -1.33, "electron's_potential_energy_over_the_mean_at_O_eV": 0.36, "atoms_within_3.5_Å_xyz": "O 0.00 0.00 0.00; Ga -1.57 -0.32 -0.89; Sn 0.89 1.83 -0.38; In 1.43 -0.96 1.22; O 1.74 1.17 1.39; O -0.35 1.35 -2.17; O -0.79 -1.21 -2.36; Ga 0.76 -0.16 -2.77; O -2.82 0.83 -0.17; O 2.20 0.94 -1.77; O 0.45 -2.83 0.81; O -2.41 -1.77 0.08; O -0.71 2.89 0.23; Ga -1.79 2.07 1.55; O -0.33 -1.25 2.86"}, "cell's_gap_eV": {"r²SCAN": 1.4, "HSE06": 2.44, "DD-PBE0": 3.32, "HISS": 3.42, "HSE06, relaxed": 2.53}, "calculated_static_permittivity_in_the_correction": 13.7, "charges": [{"charge": "+1", "starting_structures": "28", "hydrogen_is": "H on metal", "hydrogen": [{"nearest_O_Å": 2.398, "its_metals": "Ga at 1.64 Å (3 O), In at 2.30 Å (5 O), Sn at 2.32 Å (5 O)", "Bader_charge_e": -0.5}], "from_the_chosen_site_Å": 0.25, "film's_change": {"furthest_move": "O by 0.30 Å"}, "atoms_within_3.5_Å_xyz": "H 0.00 0.00 0.00; Ga -1.34 -0.26 -0.91; In 1.69 -0.99 1.22; Sn 1.11 1.98 -0.50; O 1.72 1.12 1.24; O -0.13 1.35 -2.14; O -0.49 -1.17 -2.33; O -2.13 -1.76 0.02; O -2.74 0.76 -0.30; O 0.66 -2.73 0.68; O -0.55 2.87 0.16; O -0.10 -1.17 2.74; Ga 1.02 -0.14 -2.85; O 2.39 0.98 -1.81; Ga -1.56 2.22 1.61; O -2.15 0.71 2.46; Sn -1.13 -2.68 1.68", "H's_wavenumbers_cm⁻¹": [1643, 837, 669], "formation_energy_eV": {"r²SCAN": 2.95, "HSE06": 2.95, "DD-PBE0": 3.35, "HISS": 3.62, "HSE06, relaxed": 3.01}, "of_which_the_images'_correction_in_r²SCAN_eV": 0.11, "to_add_for_a_free_energy_eV": {"for its O, against 0.2 bar of O₂": {"100 °C": -0.39}, "for its H, against 0.05 bar of H₂": {"100 °C": 0.31}, "note": "Those two gases can't be in equilibrium together. In H₂, water sets a far lower potential for O, which wasn't calculated."}}, {"charge": "0", "starting_structures": "4, of which 4 gave electrons to the conduction band", "no_form": "r²SCAN found none here, and the hybrids weren't tried."}, {"charge": "−1", "starting_structures": "83, of which 62 gave electrons to the conduction band, 2 went to another place or bonding and 3 trapped their charge elsewhere in the film", "hydrogen_is": "H on metal", "hydrogen": [{"nearest_O_Å": 2.618, "its_metals": "Ga at 1.65 Å (4 O), In at 2.09 Å (5 O)", "Bader_charge_e": -0.49}], "trapped_electrons": {"of_the_highest_filled_level": "Sn with 4 O has 24% (and gains 0.75 e), Sn with 5 O has 4% (and gains 0.13 e)", "closest_of_those_metals": "Sn–Sn at 3.91 Å, against 3.89 in the perfect film"}, "from_the_chosen_site_Å": 0.32, "film's_change": {"furthest_move": "Sn by 0.83 Å", "move_over_0.5_Å": "1 Sn and 3 O", "bonds_broken": "1 In–O and 3 Sn–O", "bonds_made": "2 Sn–O"}, "atoms_within_3.5_Å_xyz": "H 0.00 0.00 0.00; Ga -1.26 0.05 -1.07; In 1.57 -0.82 1.11; O 1.66 1.21 1.62; O -0.22 1.35 -2.30; O -0.58 -1.14 -2.37; O -2.26 -1.53 -0.07; O 0.59 -2.62 0.61; O -2.66 1.02 -0.37; O -0.18 -1.13 2.68; Sn 1.50 2.53 -0.06; O -0.51 3.03 0.08; Ga 0.91 -0.11 -2.98; Ga -1.63 2.31 1.41; Sn -1.24 -2.55 1.55; O -2.18 0.82 2.35", "H's_wavenumbers_cm⁻¹": [1618, 804, 651], "trapped_electrons'_Kohn–Sham_level_eV": {"r²SCAN": 0.38, "HSE06": 0.09, "DD-PBE0": -0.6, "HISS": -0.13, "HSE06, relaxed": -0.38}, "formation_energy_eV": {"r²SCAN": 4.57, "HSE06": 4.4, "DD-PBE0": 4.13, "HISS": 4.65, "HSE06, relaxed": 4.25}, "of_which_the_images'_correction_in_r²SCAN_eV": 0.08, "to_add_for_a_free_energy_eV": {"for its O, against 0.2 bar of O₂": {"100 °C": -0.39}, "for its H, against 0.05 bar of H₂": {"100 °C": 0.31}, "note": "Those two gases can't be in equilibrium together. In H₂, water sets a far lower potential for O, which wasn't calculated."}}], "level_(+1/−1)_from_the_conduction_edge_eV": {"r²SCAN": 0.81, "HSE06": 0.72, "DD-PBE0": 0.39, "HISS": 0.52, "HSE06, relaxed": 0.62}, "stable_charge_at_the_conduction_edge,_before_any_hop": {"r²SCAN": "+1", "HSE06": "+1", "DD-PBE0": "+1", "HISS": "+1", "HSE06, relaxed": "+1"}, "those_methods_agree_on_it": true, "formation_energy_of_this_site's_vacancy_with_no_H,_before_any_settling_elsewhere,_by_charge_eV": {"+2": {"r²SCAN": 2.53, "HSE06": 2.75, "DD-PBE0": 3.57, "HISS": 4.08, "HSE06, relaxed": 2.86}, "0": {"r²SCAN": 3.99, "HSE06": 3.84, "DD-PBE0": 3.94, "HISS": 4.5, "HSE06, relaxed": 3.82}}, "energy_of_filling_it_from_H₂,_for_each_H,_with_electrons_at_the_conduction_edge_eV": {"from charge 0 to +1": {"r²SCAN": -1.04, "HSE06": -0.89, "DD-PBE0": -0.59, "HISS": -0.89, "HSE06, relaxed": -0.81}, "from charge +2 to +1": {"r²SCAN": 0.42, "HSE06": 0.2, "DD-PBE0": -0.22, "HISS": -0.47, "HSE06, relaxed": 0.14}}, "notes": ["At charge −1, in r²SCAN, HSE06 and HISS, the highest filled level lies over the conduction edge or within 0.3 eV of it, so in a larger cell the band may take its electrons.", "At charge −1, a start in which the vacancy or its H went to another place or bonding lay 0.5 eV lower in the search."], "note_on_the_runs": "A run of rough relaxations has up to four, with the time of all and the steps of the longest.", "run_times": ["rough r²SCAN relaxations of a search, in our DFT code, 43 runs (152 atoms): 59 to 2,401 s each on 4 vCPUs (AMD EPYC, Intel Xeon).", "relaxations with a learned potential, and not DFT, 2 runs (152 atoms): 6 to 9 s each on one shared H100.", "r²SCAN relaxation and single point, in our DFT code, 3 runs (152 atoms): 194 to 672 s each on 8 vCPUs (AMD EPYC, Intel Xeon).", "single points in HSE06, DD-PBE0, HISS, with the search for lower states, in our DFT code, 2 runs (152 atoms): 678 to 864 s each on 16 vCPUs (AMD EPYC, Intel Xeon).", "HSE06 relaxation and single point, in our DFT code, 2 runs (152 atoms): 529 to 562 s each on 16 vCPUs (Intel Xeon).", "r²SCAN force constants by finite differences, in our DFT code, 3 runs (152 atoms): 121 to 135 s each on 8 vCPUs (AMD EPYC).", "the molecule O₂ in each method, in our DFT code (2 atoms): 188 s on 8 vCPUs (Intel Xeon).", "the molecule H₂ in each method, in our DFT code (2 atoms): 237 s on 8 vCPUs (Intel Xeon).", "single points in HSE06, DD-PBE0, HISS, with the search for lower states, in our DFT code (152 atoms): 40 s on one H100.", "HSE06 relaxation and single point, in our DFT code (152 atoms): 22 s on one H100.", "single points in r²SCAN, HSE06, DD-PBE0, HISS, with the search for lower states, in our DFT code (152 atoms): 108 s on one H100.", "single points in HSE06, with the search for lower states, in our DFT code (152 atoms): 40 s on one H100."]}